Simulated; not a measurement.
{"property": "adsorption energy beyond DFT", "adsorbate": "pyridine", "adsorbate_name": "pyridine", "adsorbate_formula": "C5H5N", "surface": "amorphous SiO₂ with 4.1 OH per nm²", "series": ["Adsorption of aromatic rings on amorphous SiO₂ with 4.1 OH per nm², changing the ring", "Adsorption of pyridine on hydroxylated amorphous oxides, changing the oxide", "Adsorption of pyridine on hydroxylated SiO₂, changing its form and face", "Adsorption of pyridine on the metals, nitrides and oxides that meet in selective deposition, changing the surface", "Adsorption of pyridine on amorphous SiO₂, changing how the surface is ended"], "definition": "The energy of the slab with one adsorbate, less those of the relaxed clean slab and the free adsorbate, so that a negative one means binding. It has no zero-point, thermal or spin–orbit term.", "slab": "The slab was cut from a glass that the learned potential PET-MAD-S 1.6 quenched from the melt, and that r²SCAN+rVV10 relaxed to zero stress. Its lower part is held, and the cut bonds there are capped with H or OH. That potential chose which silanols to condense, and annealed the top, and r²SCAN+rVV10 then chose among several forms. Its cell has 60 O, 29 Si and 12 H, and one adsorbate on one side, which is 0.69 per nm².", "structures": "A value beyond DFT is from single points on r²SCAN+rVV10's lattice and structures, and not at its own minimum. The structure with the adsorbate is the lowest found in which it stays whole, from poses that learned potentials proposed. No atom of it is within bonding distance of the surface. It accepts 1 hydrogen bond.", "methods": {"RPA": "Exact exchange and the RPA's correlation on PBEsol's orbitals, with PAW, cutoffs of 570 eV for the orbitals and 200 eV for the response, and the DFT code's own corrections for that cutoff and for the mesh. It takes the whole slab, without spin, in a cell 22 Å high, with the Γ point, and the free adsorbate in a box. rSE adds renormalised single excitations.", "CCSD(T)-corrected": "The slab's value in RPA+rSE, plus CCSD(T)'s less RPA+rSE's on the slab's atoms that lie round the adsorbate, which are cut alike from the clean slab. With H on their 15 cut bonds they make a cluster of 3 separate pieces, H10O8Si5, H6O3Si2 and H2O. CCSD(T) is MP2, extrapolated from triple- and quadruple-zeta sets with half of the counterpoise correction, plus its difference from MP2 in the smaller set, with frozen cores, frozen natural orbitals and a tolerance of 1 meV. The sets are correlation-consistent, with diffuse functions on N and O. The cluster's RPA is extrapolated like its MP2, and its functionals take the larger set.", "the functionals": "Plane-wave PAW DFT, with a dipole correction and Gaussian smearing of 0.01 eV, extrapolated to none. r²SCAN+rVV10 relaxed the slabs at a cutoff of 570 eV with the Γ point. rev-vdW-DF2, RPBE-D3, HSE06-D3 and ωB97M-V are self-consistent single points on those structures, at 510 eV (570 for ωB97M-V). D3 is the dftd3 library's, with zero damping for RPBE and Becke–Johnson damping for HSE06. The free adsorbate is in a box, at Γ, relaxed from a conformer that the learned potential OrbMol chose. The DFT code's cutoffs are the middle of a smooth edge, and its single points have its search for lower electronic states. The slab's runs have no spin, and that with the adsorbate was tested for a magnetic state."}, "known_errors": {"beyond DFT": "Against 14 measured energies of small molecules on hydroxylated silica, CCSD(T)-corrected erred by 0.43 eV (79%) on average, nearly all by binding too strongly, which missed our marks; r²SCAN+rVV10 erred by 0.51 eV (95%) in the same cases. All but one set a powder against the best site of one patch of glass, which is a hollow or a strained Si. In tests of convergence alone, a finer mesh or a higher response cutoff moved the RPA by 0.01 eV (1%) on average. A larger cluster moved the corrected value by 0.01 eV (1%). It also keeps the difference between RPA+rSE in plane waves and in Gaussians, which was 0.02 eV (2%) on average and 0.09 eV at most.", "the functionals": "Against 14 measured energies of small molecules on hydroxylated silica, r²SCAN+rVV10 failed our check. It missed them by 0.51 eV on average (95% of their mean), mostly binding too strongly, and changes between like cases by 0.30 eV (326%). The other methods' errors in the energies were 83% in rev-vdW-DF2, 78% in RPBE-D3, 101% in HSE06-D3 and 93% in ωB97M-V. All but one of those cases set a powder against the best site of a small patch of glass, which has deep hollows and strained Si. They leave out additions across a Si–O bond, by a rule made after the first results. On quartz, the one crystal, r²SCAN+rVV10's error was 5%. In 76 adsorptions of molecules on silicon and, less often, its oxide and nitride, mostly weak ones, the mean differences from our values corrected to CCSD(T) were 8% (0.05 eV) for r²SCAN+rVV10, 10% for rev-vdW-DF2, 12% for ωB97M-V, 15% for RPBE-D3 and 17% for HSE06-D3. In 70 random cases, two searches that were at least as thorough as this one differed by over 0.05 eV in five (by up to 1.2 eV, or about 50%), and in a sixth only one of them found a minimum with the molecule whole. So a lower structure is missed in a few per cent or more. In 25 cases, 1.3 to 2 times the area moved the energy by 0.02 eV on average (1%), and 0.19 at most. In 27 cases on nine crystalline faces, a slab half as thick again moved it by 0.01 eV on average (1%) and 0.08 at most, but on rutile TiO₂(110) the thickness moved it by up to 0.3 eV (12%). "}, "notes": ["This is one patch of 1.5 nm² of one glass, whose sites differ from each other and from other patches'. It has strained small rings, and hollows about 5 Å deep.", "The energies here count from a higher, metastable form."], "adsorption_energy_eV": {"CCSD(T)-corrected": -1.07, "RPA+rSE": -1.13, "RPA": -0.97, "r²SCAN+rVV10": -1.17, "rev-vdW-DF2": -1.15, "RPBE-D3": -1.18, "HSE06-D3": -1.28, "ωB97M-V": -1.12}, "agreement": "All the methods agree on the sign.", "by_how_much_each_binds_more_than_that_CCSD(T)_value_percent": {"RPA+rSE": 6, "RPA": -9, "r²SCAN+rVV10": 9, "rev-vdW-DF2": 7, "RPBE-D3": 10, "HSE06-D3": 20, "ωB97M-V": 5}, "parts_of_RPA+rSE_eV": {"without_correlation": 0.13, "RPA_correlation": -1.1, "single_excitations": -0.16}, "the_cluster": {"adsorption_energy_on_it_alone_eV": {"r²SCAN+rVV10": -0.87, "ωB97M-V": -0.79, "Hartree–Fock": 0.01, "MP2": -0.84, "RPA": -0.69, "RPA+rSE": -0.84, "CCSD(T)": -0.78}, "the_slab's_CCSD(T)_value_with_r²SCAN+rVV10_in_place_of_RPA+rSE_eV": -1.08, "whole_counterpoise_correction_of_extrapolated_MP2_eV": 0.024, "largest_T1_diagnostic": 0.012, "structure": {"about": "In Å, with z along the outward normal. The cluster's last 15 H are its caps.", "adsorbate": ["C 0.00 0.00 0.00", "C -0.94 -0.88 -0.51", "C -2.27 -0.48 -0.56", "N -2.67 0.72 -0.13", "C -1.76 1.57 0.36", "C -0.41 1.25 0.43", "H 1.04 -0.29 0.07", "H -0.65 -1.86 -0.87", "H -3.04 -1.13 -0.95", "H -2.14 2.53 0.69", "H 0.29 1.97 0.83"], "cluster": ["Si -2.75 -0.17 -4.43", "Si -2.05 -3.20 -3.96", "O -2.10 -1.57 -3.88", "O -3.54 -3.73 -3.75", "O -2.37 1.09 -3.46", "O -1.12 -3.90 -2.83", "Si -2.88 2.64 -3.35", "O 3.07 -0.73 -2.59", "O -4.40 2.69 -2.78", "Si 2.07 -4.24 -1.71", "Si 3.34 -1.63 -1.24", "Si -2.88 4.97 -1.74", "O 2.17 -2.74 -1.14", "Si -4.93 3.12 -1.27", "O -3.92 4.29 -0.69", "O -2.08 3.68 -2.38", "O -4.89 -2.73 -0.30", "H -5.17 -2.14 0.40", "O 3.30 -0.71 0.06", "H 3.61 0.22 -0.07", "O -4.99 1.84 -0.30", "H -4.10 1.29 -0.21", "H -2.29 0.08 -5.82", "H -4.24 -0.21 -4.53", "H -1.60 -3.67 -5.30", "H -4.10 -4.47 -3.48", "H -0.76 -4.69 -2.42", "H -2.66 3.25 -4.69", "H 3.36 -0.92 -3.48", "H 2.01 -4.19 -3.20", "H 0.79 -4.77 -1.20", "H 3.14 -5.17 -1.27", "H 4.56 -2.47 -1.30", "H -3.71 5.76 -2.68", "H -1.86 5.92 -1.26", "H -6.30 3.68 -1.38", "H -5.43 -2.79 -1.09"]}}, "run_times": ["r²SCAN+rVV10 and ωB97M-V on capped clusters or the free adsorbate, in a quadruple-zeta basis, in the DFT code (48 atoms): 10 s on one H100.", "r²SCAN+rVV10 and ωB97M-V on capped clusters or the free adsorbate, in a quadruple-zeta basis, in the DFT code (11 atoms): 5 s on 16 vCPUs (AMD EPYC).", "MP2 on capped clusters or the adsorbate, in triple- and quadruple-zeta bases, in the DFT code (48 atoms): 135 s on one H200.", "MP2 on capped clusters or the adsorbate, in triple- and quadruple-zeta bases, in the DFT code (11 atoms): 6 s on 16 vCPUs (AMD EPYC).", "the RPA on PBEsol's orbitals, for capped clusters or the adsorbate, in triple- and quadruple-zeta bases, in the DFT code (48 atoms): 117 s on one H200.", "the RPA on PBEsol's orbitals, for capped clusters or the adsorbate, in triple- and quadruple-zeta bases, in the DFT code (11 atoms): 7 s on 16 vCPUs (AMD EPYC).", "CCSD(T) on capped clusters or the free adsorbate, in a triple-zeta basis, in the DFT code (48 atoms): 42 s on one H100.", "CCSD(T) on capped clusters or the free adsorbate, in a triple-zeta basis, in the DFT code (11 atoms): 15 s on 16 vCPUs (AMD EPYC).", "the RPA on PBEsol's orbitals, in the DFT code, 2 runs (101 to 112 atoms): 61 to 72 s each on one H200.", "the RPA on PBEsol's orbitals, for the free adsorbate, in the DFT code (11 atoms): 29 s on one H200."]}